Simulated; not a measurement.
{"defect": "interstitial H", "place": "2.7 Å into the Si from interface 1, Si(001) under Si₂N₂O", "stack": "Si₂N₂O on Si(001)", "series": ["interstitial H in a stack of Si₂N₂O on Si(001), by its depth at interface 1, Si(001) under Si₂N₂O"], "model": "It repeats 18 Å of Si and 10 Å of amorphous Si₂N₂O, with no vacuum. In the plane the Si has r²SCAN's lattice constant (a = 5.444 Å). The film is one small, fully bonded network of about 2.9 g/cm³, which stands in for the glass. The channel's atoms with one, two and three bonds to O or N number 2, 6 and 1 at interface 1, and 2, 6 and 1 at interface 2. The cell is one of 48 networks that were annealed by switching bonds under a model of springs, with eight H atoms on chosen sorts of site. The learned potential PET-MAD relaxed the lowest, and r²SCAN chose among eight for a low energy, a clean gap, a small field in the channel and a usual density. The first choice broke bonds as it aged, and this is a later one. The cell was aged until 47 anneals and pushes with PET-MAD proposed nothing that r²SCAN put 0.01 eV lower. r²SCAN then relaxed its atoms and its period. A real interface has many local structures, and this is only one.", "method": "Plane-wave PAW DFT in our DFT code, with waves that fade out about a cutoff of 510 eV and end at 561, the one k-point (¼, ¼, ¼) and 0.01 eV of Gaussian smearing. The meta-GGA r²SCAN and the screened hybrid HSE06 each relaxed all the atoms, at a fixed lattice. The learned potential PET-MAD, which knows no charge, relaxed 72 starts near this site and proposed 30 forms. Rough neutral single points, and then the relaxed states' orbitals, suggested which charges could be stable with the Fermi level between about -1.5 and 2.7 eV on HSE06's scale below. No charge past ±4 was tried, nor past ±2 in a cell that differs from the clean one only by an O atom or an added H. r²SCAN relaxed the likeliest forms, and some that were built by rule, with the charge +1, 0 or −1. In each charge that it held, it also relaxed any new form among the lowest two that another learned potential found from those forms and 32 or more distortions. That search had two rounds, whose starts and forms are counted together, repeats included. The second had more and other distortions, and handed up to twice as many forms to r²SCAN. HSE06 relaxed the lowest of them and further starts, with the charge +1, 0 or −1. Each charge's lowest state was then solved again, in every functional, with a free spin and a search for lower electronic states. A charge counts only if it stays at the defect. Its periodic images are removed by this study's own solution of Komsa and Pasquarello's model, with a Gaussian charge and a fitted dipole between layers of calculated permittivity, lined up at the far atoms. As a check, HSE06 relaxed each state again in a cell of twice the area, without that search. A layer's band edges are calculated apart, in the same functional on a k-mesh, and lined up by the potential at its inner atoms. They are the bulk material's, and lack a thin layer's confinement, though a monolayer's are those of the lone sheet. A crystal's have r²SCAN's shift from spin–orbit coupling, which nothing else has, and a glass's lie in the tails of its bands. No energy has vibrations or temperature.", "known_errors": "Against 10 measured levels of dangling bonds at Si and SiC under SiO₂, HSE06 was 0.58 eV off on average (28% of the gap). That failed our check, as it did no better between like cases than predicting no change. On Si its +1/0 levels were on average 0.31 eV too low (28%), and its 0/−1 levels 0.13 eV too high (12%). On SiC those of a C adatom over a second-layer C, which may not be the measured centre, were 2.01 eV too high (62%). Against 46 measured levels of main-group defects in bulk crystals, placed in the middle of such stacks' channels, HSE06 gave a value for 43, and was 0.13 eV off on average (7% of the gap). That missed our marks, but beat predicting no change between like cases. Against 24 measured levels of transition metals placed likewise, HSE06 was 0.18 eV off on average (13% of the gap). That passed our check. Against 9 measured levels in insulators, which are less surely assigned, HSE06 gave a value for 7, and was 0.54 eV off on average (8% of the insulator's calculated gap), mostly too low. That missed our marks, but beat predicting no change between like cases. Against 36 measured valence offsets at insulators, HSE06 was 0.73 eV off on average (36% of their size), mostly too low. That missed our marks, but beat predicting no change between like cases. HSE06's isotropic hyperfine couplings were a median of 22% from 9 measured ones. That missed our marks, but beat predicting no change between like cases. A 4×4 k-mesh moved r²SCAN's formation energies of seven defects by up to 0.03 eV (about 1%) in a stack on Si that is 12 Å wide, and a Si vacancy's by 0.18 eV (about 5%) in one of 11 Å. The search for forms had one round unless the method says two, and it can miss a lower one, above all in a glass. After one round, a harder search put some charge over 0.1 eV lower in r²SCAN in 18 of 70 random defects, by 0.55 eV on average (19% of those formation energies) and up to 1.3. After two, a third round did so in 8 of 50 others, by 0.47 eV on average (23% of those formation energies) and up to 1.0. A state with fewer than two unpaired electrons had our DFT code's light search for lower electronic states, and its standard one lowered none of 180 such states. In 139 defects, VASP's r²SCAN levels on the same structures differed by 0.02 eV on average (0.8% of the first layer's HSE06 gap).", "notes": ["In charge +1 it lies 0.4 Å into the Si from interface 1, Si(001) under Si₂N₂O.", "At a level outside the gap of Si, one of the two charges would in time give its carrier to those bands. It stays at the defect here, since this thin cell's gap is wider or its own atoms hold it."], "conventions": "Edges, levels and orbitals count from each functional's own valence edge of Si, where that layer comes nearest to the defect. A formation energy has the Fermi level there, and exchanges atoms with H₂ molecules. Atoms keep their numbers in the clean stack. The near atoms' places count from the defect's centre, with z across the layers. Each is at its periodic image nearest that, so a bond may cross the cell's edge. An IAO charge is an atom's charge in our DFT code's intrinsic atomic orbitals. A distortion includes any shift of whole layers against each other, which so small a cell can exaggerate.", "band_edges_eV": {"HSE06": {"Si": {"valence": 0.0, "conduction": 1.13}, "amorphous Si₂N₂O": {"valence": -1.49, "conduction": 3.51}}, "HISS": {"Si": {"valence": 0.0, "conduction": 1.41}, "amorphous Si₂N₂O": {"valence": -1.79, "conduction": 4.09}}, "TASK": {"Si": {"valence": 0.0, "conduction": 1.0}, "amorphous Si₂N₂O": {"valence": -1.39, "conduction": 3.91}}, "r²SCAN": {"Si": {"valence": 0.0, "conduction": 0.76}, "amorphous Si₂N₂O": {"valence": -1.13, "conduction": 2.94}}, "G₀W₀ from HSE06, in the bulk crystal, on HSE06's scale, with no like correction to the defect's levels": {"known_error": "G₀W₀'s edges aren't shown to be better than the hybrids'. It has no vertex terms or vibrations, its gap of Si is 1.41 eV, or 26% over the 1.12 measured at room temperature, and a start from r²SCAN made seven crystals' gaps 6 to 15% narrower.", "Si": {"valence": -0.55, "conduction": 0.86}}}, "lowest held charges as the Fermi level rises through the gap of Si": {"HSE06": ["+1", "−1"], "HISS": ["+1", "−1"], "TASK": ["+1", "−1"], "r²SCAN": ["+1", "−1"]}, "charge_transition_levels": [{"charges": "+1/0", "eV": {"HSE06": 1.32, "HISS": 1.49, "TASK": 0.94, "r²SCAN": 0.89}, "against Si": {"over the conduction edge": ["HSE06", "HISS", "r²SCAN"], "in the gap": ["TASK"]}, "in_HSE06": {"both_charges_can_be_the_lowest": false, "mass_weighted_distortion_angstrom_root_u": 5.4, "note": "The two charges differ in their bonds, so the distortion and any relaxation energy include that rebonding, which may have a barrier.", "from the edges of Si, eV": {"over_valence": 1.32, "under_conduction": -0.2}, "from the edges of amorphous Si₂N₂O, eV": {"over_valence": 2.82, "under_conduction": 2.19}, "at the fixed atoms of charge 0": {"vertical_level_eV": 0.64, "relaxation_energy_eV": 0.69}, "eV in a cell of twice the area": 1.28}}, {"charges": "+1/−1", "eV": {"HSE06": 0.99, "HISS": 1.23, "TASK": 0.69, "r²SCAN": 0.68}, "against Si": {"in the gap": ["HSE06", "HISS", "TASK", "r²SCAN"]}, "in_HSE06": {"both_charges_can_be_the_lowest": true, "mass_weighted_distortion_angstrom_root_u": 4.6, "note": "The two charges differ in their bonds, so the distortion and any relaxation energy include that rebonding, which may have a barrier.", "from the edges of Si, eV": {"over_valence": 0.99, "under_conduction": 0.14}, "from the edges of amorphous Si₂N₂O, eV": {"over_valence": 2.48, "under_conduction": 2.52}, "eV in a cell of twice the area": 0.98}}, {"charges": "0/−1", "eV": {"HSE06": 0.66, "HISS": 0.97, "TASK": 0.44, "r²SCAN": 0.47}, "against Si": {"in the gap": ["HSE06", "HISS", "TASK", "r²SCAN"]}, "in_HSE06": {"both_charges_can_be_the_lowest": false, "mass_weighted_distortion_angstrom_root_u": 5.4, "note": "The two charges differ in their bonds, so the distortion and any relaxation energy include that rebonding, which may have a barrier.", "from the edges of Si, eV": {"over_valence": 0.66, "under_conduction": 0.47}, "from the edges of amorphous Si₂N₂O, eV": {"over_valence": 2.15, "under_conduction": 2.86}, "at the fixed atoms of charge −1": {"vertical_level_eV": 0.31, "relaxation_energy_eV": 0.35}, "eV in a cell of twice the area": 0.67}}], "U = E(q+1) + E(q−1) − 2E(q), in eV, by q": {"0": {"HSE06": -0.67, "HISS": -0.52, "TASK": -0.5, "r²SCAN": -0.42}}, "agreement_of_the_functionals": {"formation_energies_of_one_sign": "2 of 3"}, "run_times": ["r²SCAN relaxation in our DFT code, 36 runs (244 to 245 atoms): 43 to 687 s each on 16 vCPUs (AMD EPYC, AMD EPYC 9755, Intel Xeon).", "search of the defect's forms with the learned potential PET-MAD, 2 runs (245 atoms): 303 to 470 s each on 16 vCPUs (Intel Xeon).", "r²SCAN single point with a search for lower states in our DFT code, 4 runs (244 to 245 atoms): 87 to 156 s each on 16 vCPUs (AMD EPYC, Intel Xeon).", "r²SCAN rough single points on the proposed forms in our DFT code, 6 runs (245 atoms): 51 to 138 s each on 16 vCPUs (AMD EPYC, AMD EPYC 9755, Intel Xeon).", "relaxations with a learned potential, and not DFT, 6 runs (245 atoms): 6 to 15 s each on one shared H100.", "HSE06 relaxation in our DFT code, 8 runs (244 to 245 atoms): 245 to 832 s each on 16 vCPUs (AMD EPYC, Intel Xeon).", "HSE06 single point with a search for lower states in our DFT code, 6 runs (244 to 245 atoms): 364 to 764 s each on 32 vCPUs (AMD EPYC, Intel Xeon).", "HISS single point with a search for lower states in our DFT code, 4 runs (244 to 245 atoms): 365 to 598 s each on 32 vCPUs (AMD EPYC, Intel Xeon).", "TASK single point with a search for lower states in our DFT code, 4 runs (244 to 245 atoms): 93 to 228 s each on 16 vCPUs (AMD EPYC, Intel Xeon).", "HSE06 relaxation in our DFT code (488 atoms): 35 s on one H200.", "HSE06 relaxation in our DFT code, 2 runs (489 atoms): 630 to 735 s each on 32 vCPUs (AMD EPYC).", "HSE06 relaxation in our DFT code (489 atoms): 78 s on one H100."]}